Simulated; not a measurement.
{"formula": "Sr2Rh2Al3", "space_group": "C2/m", "property": "electric field gradients and quadrupole couplings", "method": {"name": "r²SCAN", "program": "dft", "known_error": "In our tests on 74 crystals, 83 quadrupole couplings of various elements lay typically 10% from the measured ones, and within 25% four times in five, though small ones can be far off."}, "notes": ["The gradients are for atoms at rest. Vzz is the tensor's principal value of largest size. A coupling is the size of eQVzz/h, for the isotope's tabulated quadrupole moment Q (Stone, IAEA, INDC(NDS)-0833, 2021). A site's number counts its element's sites in the structure's order."], "caution": "Some of these results are doubtful; see the notes after them.", "values": {"sites": {"Sr": {"Vzz_1e21_V_per_m2": -9.95, "asymmetry": 0.32, "isotope": "87Sr", "quadrupole_coupling_size_MHz": 73.4, "highest_NQR_line_MHz": 12.1}, "Rh": {"Vzz_1e21_V_per_m2": -10.8, "asymmetry": 0.29}, "Al1": {"Vzz_1e21_V_per_m2": 3.94, "asymmetry": 0.53, "Vzz_axis": "at 85° to its shortest bond (to Rh)", "isotope": "27Al", "quadrupole_coupling_size_MHz": 14.0, "highest_NQR_line_MHz": 3.99}, "Al2": {"Vzz_1e21_V_per_m2": 2.82, "asymmetry": 0.46, "Vzz_axis": "at 74° to its shortest bond (to Rh)", "isotope": "27Al", "quadrupole_coupling_size_MHz": 10.0, "highest_NQR_line_MHz": 2.89}}}, "structure": {"cell": {"a": 11.454, "b": 4.04, "c": 7.605, "beta": 119.79}, "sites": [["Sr", "4i", 0.364, 0, 0.2353], ["Rh", "4i", 0.3741, 0, 0.7897], ["Al", "2a", 0, 0, 0], ["Al", "4i", 0.1598, 0, 0.4317]], "relaxed_in": "r²SCAN", "starting_structure": "a calculated one from the Alexandria database"}, "ground_state": {"method": "r²SCAN", "program": "dft", "energy_above_hull_meV_per_atom": 74, "magnetic_order": "none"}, "notes_on_the_results": {"notes": ["By Löwdin's projections, Al1's p orbital along the axis of Vzz holds 0.65 electrons, and the two across it 0.75 each on average; Al2's p orbital along the axis of Vzz holds 0.70 electrons, and the two across it 0.73 each on average. These counts move charge from anions to cations, so they compare only between sites with like neighbours, and to about 0.03 electron. In our tests an imbalance of under 0.2 electron followed the gradient poorly.", "At Sr and Rh, a coarser mesh of k-points may change the gradient by up to a quarter, or by 0.04 × 10²¹ V/m² where it is small."]}, "run_times": {"this_property": ["r²SCAN single point with electric field gradients, 2 runs (7 atoms): 10 s (1,344 k-points) and 20 s (2,673 k-points) on 16 vCPUs (AMD EPYC).", "r²SCAN single point (7 atoms, 672 k-points): 7 s on 16 vCPUs (AMD EPYC).", "Together these used 9.9 vCPU-minutes."]}}